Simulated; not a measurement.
{"formula": "Sm7VO4Se8", "space_group": "Pbam", "property": "magnetic ordering temperature, exchange couplings and magnons", "method": {"name": "r²SCAN fit to collinear orders' energies, with a classical Monte Carlo", "program": "Our DFT code and UppASD 6.0.2", "known_error": "On insulators in our tests, it came within a quarter of the measured ordering temperature for 8 of 17, and was mostly too high."}, "notes": ["These values belong to the calculated collinear order, which may well not be the real one, and another order would have others.", "The couplings are from the energies of collinear orders, with the relaxed crystal held. 9 runs were made, in cells of up to 80 atoms. The k-meshes have 10 to 24 points.", "The Curie–Weiss temperature is much rougher than an ordering temperature, and can have the wrong sign where couplings compete.", "A coupling's neighbours are the number of such pairs that an atom of its first site has, on average.", "With the same couplings, quantum spins S would have mean-field and Curie–Weiss temperatures (S + 1)/S times as large as these classical ones.", "The remaining notes are on the crystal's structure and ground state.", "Sm is calculated as trivalent, with its 4f electrons held in the core, so their moment and levels are left out. Its PAW file is pslibrary's, regenerated with an added f projector that was set by agreement with VASP.", "Sm's empty 4f level may really lie below the conduction band, and narrow the gap.", "r²SCAN can choose the wrong magnetic order, or give one to a crystal that really has none."], "caution": "Some of these results are doubtful; see the notes after them.", "values": {"curie_temperature_without_4f_moments_K": null, "mean_field_temperature_without_4f_moments_K": 18, "curie_weiss_temperature_without_4f_moments_K": 18, "model_keeps_the_order": true, "magnon_bandwidth_meV": 9.5, "spin_wave_stiffness_meV_Å2": 2.0, "exchange_stiffness_pJ_per_m": 0.0, "mean_spins_with_what_they_induce_μB": {"V": 2.0}, "chief_couplings": [{"pair": "V–V", "distance_Å": 3.97, "neighbours": 2, "J_meV": 2.37}, {"pair": "V–V", "distance_Å": 10.56, "neighbours": 4, "J_meV": 0.0}]}, "structure": {"cell": {"a": 14.25, "b": 15.582, "c": 3.973}, "sites": [["Sm", "2a", 0, 0, 0], ["Sm", "4g", 0.2099, 0.3816, 0], ["Sm", "4h", 0.0075, 0.3117, 0.5], ["Sm", "4h", 0.219, 0.1647, 0.5], ["V", "2c", 0, 0.5, 0], ["O", "4g", 0.0454, 0.3823, 0], ["O", "4h", 0.1725, 0.3122, 0.5], ["Se", "4g", 0.0689, 0.1725, 0], ["Se", "4g", 0.1565, 0.7354, 0], ["Se", "4h", 0.1189, 0.5321, 0.5], ["Se", "4h", 0.1454, 0.9717, 0.5]], "relaxed_in": "r²SCAN", "starting_structure": "a measured one from the Crystallography Open Database"}, "ground_state": {"method": "r²SCAN", "program": "our DFT code", "energy_above_hull_meV_per_atom": 0, "magnetic_order_without_4f_moments": "ferromagnetic", "kind_of_order_is_decided_in_this_method": false}, "notes_on_the_results": {"notes": ["They are fitted to E = −Σ J e·e over pairs of unit vectors, so a positive J favours parallel spins. There are 2 couplings, out to 10.6 Å, which take in those of longer bonds. The fit has no separate term for one bond within that reach, at 7.95 Å, so its coupling is either missing or taken in by others. The model lacks a coupling between spins two steps apart along a row of neighbours, at 7.9 Å, which no order in a merely doubled cell can show. The fit misses the energies by 0.01 meV per spin, where those energies span 4.8 meV per spin. The 4f spins of Sm are left out, since those electrons are held in the core. So these results are for the other spins alone. In the real crystal the 4f spins couple to those, which can change the order, its temperature and its magnons, most where the other spins' own couplings are weak.", "All of one atom's couplings add up to: V +4.76 meV.", "In the model this order is stable against every small turn, so no spiral, canting or other order lies lower. But the coupling that the model lacks, two steps along a row, can turn such an order into a spiral, and usually lowers the ordering temperature. So a spiral isn't ruled out for the crystal.", "In a classical Monte Carlo (UppASD) it orders at 1.4 K, against 18 K in mean field. Its couplings of over a twentieth of the strongest join the spins only into chains. The Monte Carlo's figure then rests on what little holds the order together, and on the shape of the sample that was simulated, so it isn't given as a value. Whether and where the real crystal orders would also depend on quantum fluctuations and on the anisotropy, which is left out.", "The magnons are from linear spin-wave theory without anisotropy. Their stiffness is the geometric mean of three principal values that run from 0.44 to 37 meV Å².", "The remaining notes are on the crystal's structure and ground state.", "The magnetic order is undecided, since the lowest states are too close to rank with confidence.", "Without a U, the gap in r²SCAN of a compound with moments on an open d shell can be several times too narrow."]}, "run_times": {"this_property": ["Our DFT code, r²SCAN single point, 9 runs (spin-polarised): from 47 s (40 atoms, 24 k-points) to 3.1 min (80 atoms, 10 k-points) on 16 vCPUs (Intel Xeon), summing to 15 min.", "UppASD, classical Heisenberg Monte Carlo temperature scan with the model's ground state and spin waves (2 spins and 6 couplings per cell, supercells of some thousands of spins): 18 s on 16 vCPUs (AMD EPYC).", "Together these used 4.1 vCPU-hours."]}}